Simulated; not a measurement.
{"formula": "La2Rh4Ge3Si", "space_group": "P-4m2", "property": "relaxed structure and formation energy", "method": {"name": "r²SCAN", "program": "dft", "known_error": "On alloys and other crystals with few anions or none in our tests, it missed measured formation enthalpies by 0.05 eV per atom and volumes by 1.5% on average. Its competing phases and elements may have used any of our builds. Put on one zero, their energies agreed within 0.13 meV per atom in nine of ten, but about one magnetic run in fifty ended in another state."}, "notes": ["A learned potential took the relaxation's first steps, and DFT finished it. No distortion of lower symmetry was looked for, except any that an order of spins or orbitals brings, so the crystal may be unstable against one.", "The hull is built from a list of measured and predicted phases of these elements, in the same method. Most of those were relaxed by a learned potential and then loosely by DFT, which in a few left the potential's cell as it was.", "In our tests the cohesive energies of 22 transition metals missed by 0.4 eV per atom on average, and a compound carries its elements' errors in proportion.", "The states at the Fermi level are averaged over about 0.1 eV.", "A label such as Rh1 counts that element's sites, in the structure's order.", "The formation energy is relative to double hcp La, fcc Rh, diamond Ge and diamond Si.", "Our list of phases has no other structure of this formula, so none was compared."], "values": {"formation_energy_eV_per_atom": -0.973, "energy_above_hull_meV_per_atom": 38, "cohesive_energy_eV_per_atom": 5.57, "band_gap_eV": 0.0, "states_at_fermi_level_per_eV_per_atom": 0.61, "unenhanced_sommerfeld_coefficient_mJ_per_K2_per_mol_of_atoms": 1.44, "density_g_per_cm3": 8.46, "volume_Å3_per_atom": 18.36, "magnetic_order": "none", "dimensions_of_bonding": 3, "is_polar": false, "nearest_neighbours_Å": {"Rh–Ge": 2.46, "Rh–Si": 2.46, "La–Ge": 3.24}, "neighbours": {"La": "6 Ge (2 at 3.24 and 4 at 3.29 Å), 2 Si at 3.24 Å and 8 Rh (4 at 3.25 and 4 at 3.36 Å) [1 more Ge at 3.89 Å]", "Rh1 and Rh2": "4 Ge at 2.50 Å, 4 Rh at 3.02 Å and 4 La at 3.36 Å", "Rh3": "3 Ge (2 at 2.46 and 1 at 2.51 Å), 2 Si at 2.46 Å and 4 La at 3.25 Å", "Ge1": "4 Rh at 2.46 Å, 4 Si at 3.02 Å and 4 La at 3.24 Å", "Ge2": "5 Rh (4 at 2.50 and 1 at 2.51 Å) and 4 La at 3.29 Å [1 more La at 3.89 Å]", "Si": "4 Rh at 2.46 Å, 4 Ge at 3.02 Å and 4 La at 3.24 Å"}, "shortest_distances_of_other_pairs_Å": {"Ge–Ge": 3.98}, "lowest_mixture_of_other_formulas": [{"formula": "LaRh2Ge2", "space_group": "I4/mmm", "share_of_atoms": 0.5, "formation_energy_eV_per_atom": -0.967, "structure_is_from": "the Materials Project"}, {"formula": "LaRh2GeSi", "space_group": "I4mm", "share_of_atoms": 0.5, "formation_energy_eV_per_atom": -1.054, "structure_is_by_analogy": true}], "energy_above_that_mixture_meV_per_atom": 38}, "structure": {"cell": {"a": 4.271, "c": 10.064}, "sites": [["La", "2g", 0, 0.5, 0.2574], ["Rh", "1a", 0, 0, 0], ["Rh", "1b", 0.5, 0.5, 0], ["Rh", "2g", 0, 0.5, 0.6221], ["Ge", "1c", 0.5, 0.5, 0.5], ["Ge", "2g", 0, 0.5, 0.8712], ["Si", "1d", 0, 0, 0.5]], "relaxed_in": "r²SCAN", "before_relaxation": {"source": "a calculated one from the Alexandria database", "space_group": "P-4m2", "cell": {"a": 4.292, "c": 10.122}, "sites": [["La", "2g", 0, 0.5, 0.258], ["Rh", "1a", 0, 0, 0], ["Rh", "1b", 0.5, 0.5, 0], ["Rh", "2g", 0, 0.5, 0.622], ["Ge", "1c", 0.5, 0.5, 0.5], ["Ge", "2g", 0, 0.5, 0.8702], ["Si", "1d", 0, 0, 0.5]]}}, "notes_on_the_results": {"notes": ["No lower state came from starting with parallel or opposed spins."]}, "run_times": {"relaxation_and_ground_state": ["The learned potential PET-MAD, first guess at the structure, which DFT may not use (10 atoms): 9 s on 4 vCPUs (Intel Xeon).", "r²SCAN single point, 12 runs (10 atoms): from 11 s (196 k-points, light settings) to 30 s (192 k-points, spin-polarised, light settings) on 4 vCPUs (AMD EPYC), summing to 3.9 min.", "r²SCAN single point, 2 runs (20 atoms, spin-polarised, light settings): 13 s (98 k-points) and 23 s (128 k-points) on 16 vCPUs (AMD EPYC).", "r²SCAN relaxation, 2 runs (10 atoms): 12 s (216 k-points, 5 steps) and 15 s (486 k-points, 4 steps) on 16 vCPUs (AMD EPYC).", "r²SCAN single point with band energies (10 atoms, 256 k-points, bands at 126 k-points): 13 s on 16 vCPUs (AMD EPYC).", "Together these used 37 vCPU-minutes."]}}